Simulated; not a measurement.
{"formula": "YCo2Al5", "space_group": "Immm", "property": "orbital make-up of the electronic states", "method": {"name": "r²SCAN, with Löwdin's projections of the states", "program": "our DFT code", "known_error": "In our tests on 61 crystals, our DFT code and VASP agreed within 0.05 eV on a centre and 1 point on a share nine times in ten, but another choice of orbitals often changes a share by 10 to 60% of itself, and typically moves a centre by 0.1 eV, or by 0.3 for an early metal's d and 0.7 for a metal's p."}, "notes": ["Our DFT code projects the states on free atoms' orbitals, made orthogonal by Löwdin's method, and our own script averages over energy, so counts and shares are approximate.", "A shell's centre is the mean energy of the middle 80% of its filled states, over all its element's atoms, and its marks are the means around their 10% and 90% points. Its count includes its share of the bonds, so a formally empty shell has one too.", "Energies are from the Fermi level, and states are counted down to −12 eV, or −17 for Y 4d and Al 3p. A shell may have gaps between its marks, so its centre is a mean and needn't be a level. Weight in a distant band can pull a mark far out, and the centre too.", "Densities of states are of both spins, and are converged to about 5%, except beside narrow peaks and in dips. Those at the Fermi level are averaged over about 0.1 eV, so beside a steep edge they take in its tail.", "The rest of the states lies in shells that aren't named, such as most elements' outer s, or in no orbital, as between the atoms. Most metals' empty p shells aren't projected on, so their neighbours' counts and shares take in part of that weight.", "The d shell of Y is wide enough to take in part of the neighbours' states, so its weight in the filled states and at the Fermi level can be too high.", "The remaining notes are on the crystal's structure and ground state.", "r²SCAN puts the magnetic metals Cr, Fe and Co too low in energy beside many of their compounds, so one that has been made can seem unstable, most of all where that element is among its competing phases."], "structure": {"cell": {"a": 3.895, "b": 7.009, "c": 9.435}, "sites": [["Y", "2a", 0, 0, 0], ["Co", "4j", 0.5, 0, 0.26], ["Al", "2d", 0.5, 0, 0.5], ["Al", "8l", 0, 0.1896, 0.3384]], "relaxed_in": "r²SCAN", "starting_structure": "a calculated one from the Alexandria database"}, "values": {"filled_shells": {"Y 4d": {"electrons_per_atom": 2.0, "centre_eV": -2.21, "lower_mark_eV": -5.7, "upper_mark_eV": -0.4}, "Co 3d": {"electrons_per_atom": 8.1, "centre_eV": -1.59, "lower_mark_eV": -3.1, "upper_mark_eV": -0.5}, "Al 3p": {"electrons_per_atom": 2.2, "centre_eV": -3.52, "lower_mark_eV": -7.5, "upper_mark_eV": -0.7}}, "states_at_the_fermi_level_per_eV_per_atom": 0.54, "mean_states_per_eV_per_atom_in_ranges_from_the_fermi_level": {"−1.5 to 0 eV": 0.95, "−0.3 to 0 eV": 0.59, "0 to 0.3 eV": 0.45, "0 to 1.5 eV": 0.35}, "shares_at_the_fermi_level_percent": {"Co 3d": 45, "Al 3p": 34, "Y 4d": 11, "the rest": 10}, "states_at_the_fermi_level_per_eV_per_atom_of_its_element": {"Y 4d": 0.48, "Co 3d": 0.98, "Al 3p": 0.3}}, "ground_state": {"method": "r²SCAN", "program": "our DFT code", "energy_above_hull_meV_per_atom": 96, "magnetic_order": "none"}, "notes_on_the_results": {"notes": ["Within 1.5 eV of the Fermi level the density of states, per eV and atom and averaged over about 0.1 eV, is highest (1.60) at −1.35 eV. It stays above half of that from −2.58 to −0.88 eV, which reaches beyond those 1.5 eV. Within 1.5 eV of the Fermi level it is lowest (0.30) at +0.50 eV."]}, "run_times": {"this_property": ["Our DFT code, r²SCAN single point with density of states (8 atoms, 10×10×10 k-mesh, 19×19×19 k-mesh for the density of states): 19 s on 16 vCPUs (AMD EPYC)."]}}